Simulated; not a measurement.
{"series": "AlH2(CH2CHCH2)* → AlH2* + CH2CHCH2*, on the clean faces of conductors", "what_changes": "the face", "about": "These values are gathered from the members' own records, and the series may have further members that aren't given here. A pair of members is compared in the methods that have both. The methods disagree on it if two put it in opposite orders, each by more than any stated margin, and it's otherwise too close to tell if one is within that margin. Signs are counted likewise. A percentage is null where the mean size is within the margin. Agreement between methods doesn't show that they're right.", "quantities": [{"quantity": "the reaction's energy, in eV", "methods_and_checks": ["Plane-wave PAW DFT. rev-vdW-DF2 made the structures and vibrations, from starts that learned potentials proposed, and r²SCAN+rVV10, optB88-vdW and RPBE are single points on those structures. optB88-vdW is close kin to rev-vdW-DF2, so their agreement shows little, and RPBE has no dispersion, so it binds large fragments too weakly. A star marks what is adsorbed. Each fragment is alone in its cell on a clean face, where a film that grows is crowded and rough. Energies are electronic, with no zero-point energy unless they say so. Against 9 binding energies of H, O and small molecules on Ru, Rh and Ir, derived from measurements, the mean absolute error was 0.33 eV (29% of the mean size) in rev-vdW-DF2, 0.49 (43%) in r²SCAN+rVV10, 0.33 (29%) in optB88-vdW and 0.29 (25%) in RPBE. In rev-vdW-DF2, all of them were too strong. RPBE's error is mostly that of NH₃ and two alkanes, which it binds too weakly or not at all. In rev-vdW-DF2, 7 differences between them of over 0.2 eV (0.61 on average) were 25% off, and 100% had the right sign. So rev-vdW-DF2 missed our pass mark (0.2 eV and 25%, with differences under 50% off and 85% right in sign). Trends between faces are barely tested. No measured case had a halogen, a precursor or a large ligand, or was on Mo or a compound. In all 26 whole reactions that were checked against tabulated enthalpies (of metal halides, carbonyls and RuO₄), all four methods put the way from the gaseous precursor to the film too far uphill, by a mean 1.6 to 1.9 eV a molecule (47% to 57% of the mean size). Their spread doesn't show this error, and how it's shared among the steps is unknown."], "members": [{"member": "CoAl(110)", "rev-vdW-DF2": -0.23, "r²SCAN+rVV10": -0.23, "optB88-vdW": -0.14, "RPBE": 0.15}, {"member": "IrAl(110)", "note": "AlH2* is 0.77 eV higher in rev-vdW-DF2 in the lowest pose found with no bond past the usual limit.", "rev-vdW-DF2": -0.38, "r²SCAN+rVV10": -0.37, "optB88-vdW": -0.29, "RPBE": -0.04}, {"member": "NiAl(100)", "rev-vdW-DF2": -0.49, "r²SCAN+rVV10": -0.4, "optB88-vdW": -0.54, "RPBE": -0.57}, {"member": "NiAl(110)", "rev-vdW-DF2": 0.28, "r²SCAN+rVV10": 0.25, "optB88-vdW": 0.36, "RPBE": 0.51}, {"member": "Ni₂Al₃(10-11)", "rev-vdW-DF2": -0.39, "r²SCAN+rVV10": -0.24, "optB88-vdW": -0.44, "RPBE": -0.4}, {"member": "RhAl(110)", "rev-vdW-DF2": -0.17, "r²SCAN+rVV10": -0.12, "optB88-vdW": -0.11, "RPBE": 0.18}], "agreement": {"margin": 0.05, "all methods but RPBE": {"on_each_member's_sign": {"agree": 6, "disagree": 0}, "on_each_pair's_order": {"agree": 11, "disagree": 1, "too_close_to_tell": 3}}, "all methods": {"on_each_member's_sign": {"agree": 3, "disagree": 2, "too_close_to_tell": 1}, "on_each_pair's_order": {"agree": 11, "disagree": 1, "too_close_to_tell": 3}}, "r²SCAN+rVV10 against rev-vdW-DF2": {"on_each_member's_sign": {"agree": 6, "disagree": 0}, "on_each_pair's_order": {"agree": 12, "disagree": 0, "too_close_to_tell": 3}, "mean_difference": 0.045, "mean_absolute_difference_as_percent_of_the_mean_size": 17.0, "mean_absolute_difference_in_changes_between_members_as_percent_of_their_mean_size": 26.0}, "optB88-vdW against rev-vdW-DF2": {"on_each_member's_sign": {"agree": 6, "disagree": 0}, "on_each_pair's_order": {"agree": 13, "disagree": 0, "too_close_to_tell": 2}, "mean_difference": 0.0367, "mean_absolute_difference_as_percent_of_the_mean_size": 21.6, "mean_absolute_difference_in_changes_between_members_as_percent_of_their_mean_size": 24.5}, "RPBE against rev-vdW-DF2": {"on_each_member's_sign": {"agree": 3, "disagree": 2, "too_close_to_tell": 1}, "on_each_pair's_order": {"agree": 13, "disagree": 0, "too_close_to_tell": 2}, "mean_difference": 0.202, "mean_absolute_difference_as_percent_of_the_mean_size": 71.6, "mean_absolute_difference_in_changes_between_members_as_percent_of_their_mean_size": 74.9}}}, {"quantity": "the barrier, as the rise from the reactants to the highest of them, the top and the products, in eV", "methods_and_checks": ["Plane-wave PAW DFT. rev-vdW-DF2 made the structures and vibrations, from starts that learned potentials proposed, and r²SCAN+rVV10, optB88-vdW and RPBE are single points on those structures. optB88-vdW is close kin to rev-vdW-DF2, so their agreement shows little, and RPBE has no dispersion, so it binds large fragments too weakly. A star marks what is adsorbed. Each fragment is alone in its cell on a clean face, where a film that grows is crowded and rough. Energies are electronic, with no zero-point energy unless they say so. Against 15 barriers of small molecules on Ru, Rh, Ir and NiAl, derived from measurements (three are those of functionals that match molecular beams, one of them RPBE), the mean absolute error was 0.41 eV (46% of the mean size) in rev-vdW-DF2, 0.50 (55%) in r²SCAN+rVV10, 0.35 (39%) in optB88-vdW and 0.16 (18%) in RPBE. On average rev-vdW-DF2 put the 7 from the gas 0.56 eV (77%) too low, the 5 splittings on the surface 0.29 eV (31%) too low and the 3 recombinations 0.28 eV (22%) too high. In rev-vdW-DF2, 29 differences between them of over 0.2 eV (0.87 on average) were 58% off, and 86% had the right sign. So rev-vdW-DF2 missed our pass mark (0.2 eV and 25%, with differences under 50% off and 85% right in sign). RPBE met it. Trends between faces are barely tested. No measured case had a halogen, a precursor or a large ligand, or was on Mo or a silicide. In all 26 whole reactions that were checked against tabulated enthalpies (of metal halides, carbonyls and RuO₄), all four methods put the way from the gaseous precursor to the film too far uphill, by a mean 1.6 to 1.9 eV a molecule (47% to 57% of the mean size). Their spread doesn't show this error, and how it's shared among the steps is unknown."], "members": [{"member": "CoAl(110)", "rev-vdW-DF2": 0.54, "r²SCAN+rVV10": 0.55, "optB88-vdW": 0.62, "RPBE": 1.03}, {"member": "IrAl(110)", "note": "The Al–C distance is already 2.64 Å in the minimum before this saddle, which is past what counts as a bond. AlH2* is 0.77 eV higher in rev-vdW-DF2 in the lowest pose found with no bond past the usual limit. ", "r²SCAN+rVV10": 1.53, "optB88-vdW": 1.3, "RPBE": 1.78}, {"member": "NiAl(100)", "note": "On a rigid slab the saddle has no imaginary mode, so its lowest one is left out of the rates. ", "rev-vdW-DF2": 0.24, "r²SCAN+rVV10": 0.33, "optB88-vdW": 0.22, "RPBE": 0.26}, {"member": "NiAl(110)", "rev-vdW-DF2": 0.57, "r²SCAN+rVV10": 0.49, "optB88-vdW": 0.68, "RPBE": 0.96}, {"member": "Ni₂Al₃(10-11)", "rev-vdW-DF2": 0.38, "r²SCAN+rVV10": 0.52, "optB88-vdW": 0.34, "RPBE": 0.39}, {"member": "RhAl(110)", "rev-vdW-DF2": 0.33, "r²SCAN+rVV10": 0.35, "optB88-vdW": 0.39, "RPBE": 0.79}]}]}